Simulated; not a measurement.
{"material": "CoSn₂ on diamond(001)", "family": "contacts to diamond", "design": {"semiconductor": "diamond", "face": "(001)", "contact": "CoSn2", "termination": null}, "name": "CoSn₂ on diamond(001)", "semiconductor": "diamond", "semiconductor_face": "(001)", "contact": "CoSn2", "contact_structure": "relaxed from COD 1524261", "contact_space_group": "I4/mcm", "spin": "none, so any magnetic order is left out", "terminating_element": null, "segregated_element": null, "method": "Periodic cells of alternating semiconductor and contact, each with two interfaces and its own orientation of the contact, which takes the strain. The learned potential PET-MAD chose each cell's endings and arrangement. Our DFT code then relaxed all but the semiconductor's middle in r²SCAN (PAW, 480 eV). A barrier joins r²SCAN's Fermi level to the bulk's HSE06 band edges through the electrostatic potential in that middle, with spin–orbit coupling in the valence edge. It and the interface energy are means of the cell's two interfaces. The interface energy is against the bulk semiconductor and the strained contact, whose strain energy is the learned potential's, at the chemical potentials given, which are in the middle of any range that is left free, and against the pure element for any added atoms. That with no reservoir has each cell at the potentials that favour it least, of those that the two crystals allow. A relaxation has settled once its forces are under 0.12 eV/Å and the next step promises under 0.03 eV, or once they are under 0.35 eV/Å and two steps have gained under 0.03 eV.", "check_against_measurements": {"summary": "This method failed its comparison with measurements on such contacts. Against published hole barriers of 38 contacts on bare or terminated diamond, it was 0.62 eV off (root mean square), and 0.31 eV too high on average. The difference between two contacts or terminations was 0.66 eV off, which ties with the 0.67 eV of predicting none. Compounds and interface energies are unchecked. That comparison came before terminated faces were made to keep their order, and a rerun of most of those cases was no better. The calculated gap is 5.30 eV, against a measured 5.47 (as quoted by Baumann and Nemanich, Journal of Applied Physics 83, 2072, 1998). So these values are this method's, and aren't known to be a real contact's.", "properties": {}}, "notes": ["with one cell, the barrier is that of the arrangement found, and another search could give a different one", "every interface is clean and at 0 K; the search lets the outer 3 to 4 Å of each crystal mix, which for a reactive metal can take up most or all of the contact, as that may be only 11 Å thick", "the search is short and can miss the lowest arrangement, and the barriers have no image lowering or band bending", "the k-mesh is shifted to leave out the zone's centre, so states at a band's very edge aren't sampled; a negative barrier means that the Fermi level lies in the band, and its size is rough", "VASP supplied the band edges' small steps from the k-mesh to the true extrema, and the spin–orbit shift"], "electron_barrier_eV": 4.48, "hole_barrier_eV": 0.82, "hse06_band_gap_eV": 5.3, "interface_energy_J_per_m2": 4.05, "interface_energy_with_no_reservoir_J_per_m2": 4.05, "values_are": "means over the cells", "cells_without_a_result": 0, "barrier_standard_error_eV": 0.14, "barrier_standard_error_is": "from the 0.14 eV by which such a contact's cells usually scatter", "chemical_potentials_against_the_elements_eV": {"C": 0.0, "Co": 0.03, "Sn": 0.03}, "cells": [{"contact_face": "(101)", "contact_strains_percent": [0.4, -3.8], "area_angstrom2": 50.7, "formula": "C144Co13Sn24", "electron_barrier_eV": 4.48, "hole_barrier_eV": 0.82, "interface_energy_J_per_m2": 4.05, "rough_electron_barriers_at_the_semiconductors_upper_and_lower_faces_from_the_field_in_its_middle_eV": [4.56, 4.4], "k_mesh": [6, 4, 1], "largest_force_eV_per_angstrom": 0.33, "relaxation_settled": true, "thickest_mixed_layer_angstrom": 0.0, "contact_atoms": 37, "contact_atoms_over_3.6_angstrom_from_the_semiconductors": 24, "structure_from_the_learned_potential": {"lattice_angstrom": [[-5.035, 0.0, 0.0], [-2.518, -10.071, 0.0], [1.935, -1.55, 29.683]], "species": ["Sn", "Sn", "Co", "Co", "Sn", "Sn", "Sn", "Co", "Sn", "Sn", "Co", "Sn", "C", "C", "C", "C", "C", "C", "C", "C", "C", "C", "C", "C", "C", "C", "C", "C", "C", "C", "C", "C", "C", "C", "C", "C", "C", "C", "C", "C", "C", "C", "C", "C", "C", "C", "C", "C", "C", "C", "C", "C", "C", "C", "C", "C", "C", "C", "C", "C", "C", "C", "C", "C", "C", "C", "C", "C", "C", "C", "C", "C", "C", "C", "C", "C", "C", "C", "C", "C", "C", "C", "C", "C", "C", "C", "C", "C", "C", "C", "C", "C", "C", "C", "C", "C", "C", "C", "C", "C", "C", "C", "C", "C", "C", "C", "C", "C", "C", "C", "C", "C", "C", "C", "C", "C", "C", "C", "C", "C", "C", "C", "C", "C", "C", "C", "C", "C", "C", "C", "C", "C", "C", "C", "C", "C", "C", "C", "C", "C", "C", "C", "C", "C", "C", "C", "C", "C", "C", "C", "C", "C", "C", "C", "C", "C", "Co", "Sn", "Co", "Sn", "Sn", "Sn", "Co", "Sn", "Co", "Sn", "Co", "Sn", "Sn", "Sn", "Sn", "Co", "Co", "Sn", "Sn", "Sn", "Sn", "Co", "Co", "Sn", "Sn"], "cartesian_positions_angstrom": [[-3.496, -0.632, -12.499], [-2.118, -5.687, -12.39], [-2.18, -8.309, -12.06], [-3.396, -3.421, -11.977], [-0.861, -2.706, -11.683], [-4.688, -7.786, -11.629], [-4.366, -5.092, -10.112], [-6.123, -9.683, -10.077], [-1.038, -0.087, -10.036], [-3.359, -2.077, -9.808], [-1.723, -4.449, -9.856], [-2.185, -7.172, -9.704], [-6.252, -9.579, -8.0], [-3.814, -4.562, -7.936], [-3.708, -7.99, -7.916], [-1.313, -3.034, -7.929], [-1.306, -4.553, -7.937], [-3.729, -9.578, -7.923], [-3.802, -2.973, -7.896], [-6.268, -7.998, -7.889], [-5.01, -9.963, -7.173], [-5.068, -2.606, -7.157], [-4.996, -7.613, -7.164], [-7.517, -9.973, -7.154], [-5.061, -4.934, -7.15], [-2.553, -4.943, -7.14], [-2.54, -2.62, -7.113], [-2.491, -7.651, -7.066], [-5.035, -1.258, -6.34], [-2.512, -1.253, -6.331], [-5.037, -6.279, -6.33], [-2.528, -6.288, -6.303], [-5.012, -8.811, -6.152], [-5.062, -3.779, -6.133], [-2.539, -3.781, -6.119], [-2.487, -8.825, -6.122], [-3.775, -1.254, -5.4], [-1.253, -1.248, -5.398], [-6.296, -6.299, -5.389], [-3.784, -6.294, -5.387], [-3.762, -8.812, -5.294], [-6.275, -8.809, -5.292], [-3.794, -3.774, -5.287], [-1.274, -3.782, -5.279], [-3.772, -0.003, -4.449], [-1.26, -0.002, -4.448], [-3.785, -5.047, -4.447], [-3.778, -2.507, -4.448], [-6.287, -7.546, -4.448], [-1.259, -2.505, -4.454], [-3.774, -7.544, -4.448], [-6.297, -5.051, -4.448], [-5.036, -10.071, -3.561], [-5.036, -7.553, -3.561], [-5.036, -5.036, -3.561], [-2.518, -10.071, -3.561], [-2.518, -7.553, -3.561], [-2.518, -5.036, -3.561], [-2.518, -2.518, -3.561], [-5.036, -2.518, -3.561], [-5.036, -8.812, -2.67], [-5.036, -6.294, -2.67], [-5.036, -3.777, -2.67], [-2.518, -8.812, -2.67], [-2.518, -6.294, -2.67], [-2.518, -3.777, -2.67], [-2.518, -1.259, -2.67], [-5.036, -1.259, -2.67], [-1.259, -1.259, -1.78], [-3.777, -8.812, -1.78], [-3.777, -6.294, -1.78], [-3.777, -1.259, -1.78], [-6.294, -8.812, -1.78], [-6.294, -6.294, -1.78], [-1.259, -3.777, -1.78], [-3.777, -3.777, -1.78], [-3.777, -10.071, -0.89], [-3.777, -7.553, -0.89], [-3.777, -5.036, -0.89], [-3.777, 0.0, -0.89], [-6.294, -7.553, -0.89], [-6.294, -5.036, -0.89], [-1.259, -2.518, -0.89], [-3.777, -2.518, -0.89], [-5.036, -2.518, 0.0], [-2.518, -10.071, 0.0], [-2.518, -7.553, 0.0], [-2.518, -2.518, 0.0], [-5.036, -10.071, 0.0], [-5.036, -7.553, 0.0], [-5.036, -5.036, 0.0], [-2.518, -5.036, 0.0], [-5.036, -1.259, 0.89], [-2.518, -8.812, 0.89], [-2.518, -6.294, 0.89], [-2.518, -1.259, 0.89], [-5.036, -8.812, 0.89], [-5.036, -6.294, 0.89], [-5.036, -3.777, 0.89], [-2.518, -3.777, 0.89], [-3.777, -3.777, 1.78], [-3.777, -1.259, 1.78], [-6.294, -8.812, 1.78], [-1.259, -3.777, 1.78], [-1.259, -1.259, 1.78], [-3.777, -8.812, 1.78], [-3.777, -6.294, 1.78], [-6.294, -6.294, 1.78], [-3.777, -2.518, 2.67], [-6.294, -10.071, 2.67], [-6.294, -7.553, 2.67], [-1.259, -2.518, 2.67], [-3.777, -10.071, 2.67], [-3.777, -7.553, 2.67], [-3.777, -5.036, 2.67], [-1.259, -5.036, 2.67], [-2.518, -5.036, 3.561], [-2.518, -2.518, 3.561], [-5.036, -10.071, 3.561], [-5.036, -5.036, 3.561], [-5.036, -2.518, 3.561], [-2.518, -10.071, 3.561], [-2.518, -7.553, 3.561], [-5.036, -7.553, 3.561], [-5.029, -1.26, 4.399], [-2.523, -6.29, 4.403], [-2.517, -1.258, 4.401], [-5.044, -6.293, 4.4], [-5.035, -8.813, 4.498], [-2.522, -8.814, 4.494], [-2.52, -3.782, 4.512], [-5.035, -3.776, 4.514], [-1.253, -1.252, 5.234], [-3.766, -1.259, 5.25], [-6.304, -6.294, 5.248], [-3.789, -6.297, 5.243], [-3.774, -8.816, 5.423], [-6.299, -8.819, 5.42], [-1.263, -3.772, 5.44], [-3.777, -3.789, 5.457], [-3.778, -7.468, 6.224], [-6.309, -7.471, 6.232], [-3.77, -0.091, 6.244], [-1.248, -0.09, 6.244], [-1.254, -2.405, 6.238], [-3.805, -5.151, 6.272], [-6.307, -5.137, 6.27], [-3.76, -2.43, 6.274], [-5.048, -7.123, 6.981], [-5.023, -0.467, 7.024], [-2.504, -0.473, 7.036], [-5.026, -2.056, 7.011], [-2.539, -5.51, 7.018], [-2.527, -7.116, 7.068], [-2.497, -1.998, 7.066], [-5.07, -5.538, 7.122], [-2.308, -0.806, 8.952], [-4.918, -8.13, 8.945], [-2.504, -7.404, 9.025], [-5.505, -2.911, 8.95], [-7.318, -9.927, 9.144], [-2.772, -4.868, 9.151], [-5.218, -5.398, 9.21], [-3.024, -2.258, 10.939], [-0.485, -1.538, 11.133], [-6.695, -7.181, 11.282], [-4.199, -6.802, 11.362], [-5.394, -4.348, 11.671], [-4.206, -9.372, 11.704], [-6.677, -10.097, 13.056], [-2.878, -5.033, 13.107], [-2.834, -7.741, 13.56], [-4.15, -2.688, 13.329], [-5.318, -7.101, 13.911], [-1.622, -2.054, 13.727], [-4.076, -9.537, 15.199], [-5.338, -4.455, 15.191], [-6.594, -8.896, 15.551], [-2.817, -3.823, 15.531], [-2.766, -6.508, 15.924], [-4.105, -1.468, 15.848]]}, "structure_relaxed_in_r2scan": {"lattice_angstrom": [[-5.035, 0.0, 0.0], [-2.518, -10.071, 0.0], [1.951, -1.486, 29.637]], "species": ["Sn", "Sn", "Co", "Co", "Sn", "Sn", "Sn", "Co", "Sn", "Sn", "Co", "Sn", "C", "C", "C", "C", "C", "C", "C", "C", "C", "C", "C", "C", "C", "C", "C", "C", "C", "C", "C", "C", "C", "C", "C", "C", "C", "C", "C", "C", "C", "C", "C", "C", "C", "C", "C", "C", "C", "C", "C", "C", "C", "C", "C", "C", "C", "C", "C", "C", "C", "C", "C", "C", "C", "C", "C", "C", "C", "C", "C", "C", "C", "C", "C", "C", "C", "C", "C", "C", "C", "C", "C", "C", "C", "C", "C", "C", "C", "C", "C", "C", "C", "C", "C", "C", "C", "C", "C", "C", "C", "C", "C", "C", "C", "C", "C", "C", "C", "C", "C", "C", "C", "C", "C", "C", "C", "C", "C", "C", "C", "C", "C", "C", "C", "C", "C", "C", "C", "C", "C", "C", "C", "C", "C", "C", "C", "C", "C", "C", "C", "C", "C", "C", "C", "C", "C", "C", "C", "C", "C", "C", "C", "C", "C", "C", "Co", "Sn", "Co", "Sn", "Sn", "Sn", "Co", "Sn", "Co", "Sn", "Co", "Sn", "Sn", "Sn", "Sn", "Co", "Co", "Sn", "Sn", "Sn", "Sn", "Co", "Co", "Sn", "Sn"], "cartesian_positions_angstrom": [[-3.579, -0.593, -12.454], [-2.248, -5.66, -12.35], [-2.275, -8.315, -12.019], [-3.49, -3.366, -11.95], [-0.953, -2.658, -11.621], [-4.774, -7.713, -11.613], [-4.53, -5.049, -10.151], [-6.123, -9.537, -10.001], [-1.031, -0.035, -10.091], [-3.449, -1.972, -9.791], [-1.855, -4.378, -9.738], [-2.313, -7.097, -9.672], [-6.262, -9.597, -7.97], [-3.816, -4.553, -7.964], [-3.712, -7.978, -7.942], [-1.326, -3.031, -7.93], [-1.31, -4.549, -7.896], [-3.733, -9.601, -7.938], [-3.818, -2.948, -7.903], [-6.264, -8.02, -7.92], [-5.01, -9.973, -7.167], [-5.077, -2.601, -7.154], [-4.998, -7.617, -7.174], [-7.53, -9.982, -7.146], [-5.063, -4.943, -7.153], [-2.556, -4.957, -7.135], [-2.555, -2.611, -7.117], [-2.493, -7.66, -7.085], [-5.044, -1.26, -6.334], [-2.514, -1.254, -6.332], [-5.031, -6.286, -6.338], [-2.515, -6.301, -6.311], [-5.011, -8.807, -6.158], [-5.058, -3.776, -6.143], [-2.551, -3.784, -6.127], [-2.493, -8.826, -6.124], [-3.776, -1.257, -5.405], [-1.263, -1.255, -5.398], [-6.289, -6.291, -5.395], [-3.779, -6.295, -5.394], [-3.766, -8.817, -5.295], [-6.274, -8.814, -5.293], [-3.797, -3.776, -5.282], [-1.276, -3.778, -5.292], [-3.771, -0.012, -4.454], [-1.257, -0.008, -4.452], [-3.781, -5.045, -4.448], [-3.78, -2.505, -4.45], [-6.286, -7.544, -4.452], [-1.262, -2.508, -4.451], [-3.776, -7.549, -4.453], [-6.294, -5.044, -4.451], [-5.036, -10.071, -3.561], [-5.036, -7.553, -3.561], [-5.036, -5.036, -3.561], [-2.518, -10.071, -3.561], [-2.518, -7.553, -3.561], [-2.518, -5.036, -3.561], [-2.518, -2.518, -3.561], [-5.036, -2.518, -3.561], [-5.036, -8.812, -2.67], [-5.036, -6.294, -2.67], [-5.036, -3.777, -2.67], [-2.518, -8.812, -2.67], [-2.518, -6.294, -2.67], [-2.518, -3.777, -2.67], [-2.518, -1.259, -2.67], [-5.036, -1.259, -2.67], [-1.259, -1.259, -1.78], [-3.777, -8.812, -1.78], [-3.777, -6.294, -1.78], [-3.777, -1.259, -1.78], [-6.294, -8.812, -1.78], [-6.294, -6.294, -1.78], [-1.259, -3.777, -1.78], [-3.777, -3.777, -1.78], [-3.777, -10.071, -0.89], [-3.777, -7.553, -0.89], [-3.777, -5.036, -0.89], [-3.777, 0.0, -0.89], [-6.294, -7.553, -0.89], [-6.294, -5.036, -0.89], [-1.259, -2.518, -0.89], [-3.777, -2.518, -0.89], [-5.036, -2.518, 0.0], [-2.518, -10.071, 0.0], [-2.518, -7.553, 0.0], [-2.518, -2.518, 0.0], [-5.036, -10.071, 0.0], [-5.036, -7.553, 0.0], [-5.036, -5.036, 0.0], [-2.518, -5.036, 0.0], [-5.036, -1.259, 0.89], [-2.518, -8.812, 0.89], [-2.518, -6.294, 0.89], [-2.518, -1.259, 0.89], [-5.036, -8.812, 0.89], [-5.036, -6.294, 0.89], [-5.036, -3.777, 0.89], [-2.518, -3.777, 0.89], [-3.777, -3.777, 1.78], [-3.777, -1.259, 1.78], [-6.294, -8.812, 1.78], [-1.259, -3.777, 1.78], [-1.259, -1.259, 1.78], [-3.777, -8.812, 1.78], [-3.777, -6.294, 1.78], [-6.294, -6.294, 1.78], [-3.777, -2.518, 2.67], [-6.294, -10.071, 2.67], [-6.294, -7.553, 2.67], [-1.259, -2.518, 2.67], [-3.777, -10.071, 2.67], [-3.777, -7.553, 2.67], [-3.777, -5.036, 2.67], [-1.259, -5.036, 2.67], [-2.518, -5.036, 3.561], [-2.518, -2.518, 3.561], [-5.036, -10.071, 3.561], [-5.036, -5.036, 3.561], [-5.036, -2.518, 3.561], [-2.518, -10.071, 3.561], [-2.518, -7.553, 3.561], [-5.036, -7.553, 3.561], [-5.029, -1.261, 4.403], [-2.523, -6.291, 4.407], [-2.513, -1.26, 4.4], [-5.041, -6.291, 4.397], [-5.037, -8.821, 4.488], [-2.515, -8.819, 4.495], [-2.52, -3.786, 4.527], [-5.038, -3.783, 4.529], [-1.254, -1.25, 5.242], [-3.76, -1.263, 5.253], [-6.297, -6.292, 5.25], [-3.792, -6.291, 5.252], [-3.783, -8.823, 5.411], [-6.285, -8.827, 5.414], [-1.264, -3.788, 5.468], [-3.774, -3.787, 5.478], [-3.784, -7.491, 6.208], [-6.296, -7.496, 6.21], [-3.76, -0.09, 6.238], [-1.241, -0.08, 6.244], [-1.244, -2.412, 6.238], [-3.806, -5.154, 6.306], [-6.303, -5.157, 6.304], [-3.758, -2.431, 6.287], [-5.045, -7.15, 7.001], [-5.01, -0.435, 7.022], [-2.496, -0.472, 7.06], [-5.021, -2.039, 7.023], [-2.538, -5.601, 7.068], [-2.521, -7.158, 6.988], [-2.484, -2.0, 7.042], [-5.068, -5.533, 7.135], [-2.311, -0.529, 9.064], [-4.873, -7.98, 8.99], [-2.496, -6.96, 8.874], [-5.64, -2.795, 8.944], [-7.342, -9.721, 9.074], [-2.951, -4.619, 9.288], [-5.315, -5.32, 9.194], [-3.103, -2.094, 10.953], [-0.535, -1.409, 11.142], [-6.886, -7.087, 11.224], [-4.386, -6.657, 11.349], [-5.498, -4.207, 11.658], [-4.331, -9.277, 11.659], [-6.779, -10.0, 13.052], [-2.987, -4.924, 13.09], [-2.965, -7.66, 13.508], [-4.248, -2.598, 13.354], [-5.444, -7.006, 13.86], [-1.716, -1.985, 13.737], [-4.182, -9.437, 15.182], [-5.428, -4.363, 15.2], [-6.699, -8.788, 15.519], [-2.911, -3.722, 15.519], [-2.869, -6.399, 15.905], [-4.175, -1.379, 15.846]]}}], "run_times": ["structure search with the learned potential PET-MAD (181 atoms): 1,199 s on 16 vCPUs (AMD EPYC).", "r²SCAN relaxation in our DFT code (181 atoms): 275 s on 16 vCPUs (AMD EPYC).", "r²SCAN single point in our DFT code (181 atoms): 723 s on 16 vCPUs (AMD EPYC)."]}